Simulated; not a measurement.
{"formula": "ScAl7N8", "space_group": "Cm", "property": "a dopant's or impurity's charge states, levels and formation energy", "of": {"defect": "La on Sc's site"}, "series": ["Guests on Sc's site in ScAl7N8 (Cm)", "La on Sc's site in different crystals"], "results": {"r²SCAN": {"method": {"name": "r²SCAN supercell at one k-point, searched from several starting structures in PBEsol, corrected for its size, and set against HSE06's band edges, with the energies of the states that are stable or nearly so from a larger supercell of 128 atoms", "program": "VASP 6.6.1 for the supercells and the alignment of the band edges, and our DFT code for the host's permittivities, gap in HSE06 and competing phases, with our own scripts for the search, the relaxations and the size correction", "known_error": "As it's run here, against 16 measured levels of s and p elements on a site (12 in Si or Ge), this method was 0.09 eV off on average, or 7% of the gap (34% at worst), where guessing mid-gap is 31% off. That passed our mark. It gave no value for 2 more. The tests of the method as it's run here weren't blind: the calculation, and our rules for which values count, were refined after results on those cases had been seen, though nothing was fitted to them. Localised holes have come out as much as 0.8 eV too deep, which for Zn in Ga₂O₃ was 108% of the measured depth. Formation energies were checked only for 8 interstitial 3d metals in Si, and were 0.43 eV (16%) from measured ones on average, and mostly too low.", "formation_energies": "They are VASP's, all raised by 0.13 eV, which is our DFT code's difference from it on single points at a charge of 0, each with its own elements. That is because VASP's PAW files here are lighter."}, "values": {"host_band_gap_in_HSE06_eV": 5.35, "stable_charges": [1, 0], "transition_levels": [{"charges": "+1/0", "rests_on": "the carrier's orbital in the distorted cell without it, which avoids self-interaction", "above_valence_band_eV": 1.25, "below_conduction_band_eV": 4.1, "kind": "hole localised at the defect"}], "formation_energy_with_fermi_level_at_valence_band_top_eV": {"+1": 1.01, "0": 2.26, "-1": 7.77, "-2": 13.55}, "formation_energy_with_fermi_level_in_mid_gap_eV": 2.26, "growth_for_these_energies": {"favours_the_defect": "most", "chemical_potentials_from_elements_at_0_K_eV": {"La": -0.42, "Sc": -1.7}, "in_equilibrium_with": ["the phases into which the crystal would decompose, in its place", "solid La₂AlN₃ (structure by analogy)", "solid AlN from the Materials Project", "solid ScN from the Materials Project"]}, "unpaired_electrons": {"+1": 1, "0": 0}, "capture_of_a_carrier": {"charge_before": 1, "captures": "electron", "zero_phonon_line_eV": 4.1, "relaxation_energy_eV": 0.65, "mean_phonon_energy_meV": 68, "huang_rhys_factor": 9.6, "classical_barrier_to_nonradiative_capture_eV": 4.52, "emission_peak_if_radiative_eV": 3.44, "emission_width_at_300_K_eV": 0.53}}, "bader_charges": {"method": "Bader's partition of r²SCAN's density in our DFT code, on VASP's structures and spins, in units of e. They are usually much smaller than formal charges.", "by_the_cell's_charge": {"0": {"guest": 1.78, "atom_that_it_replaces": 1.87, "nearest_neighbours": [{"element": "N", "count": 4, "mean_charge": -2.32, "in_the_perfect_crystal": -2.34}]}}}, "second_code": {"method": "Our DFT code repeated the stable states in r²SCAN as single points on VASP's structures and spins, with its own PAW files and its own energies of the elements. It then searched each for a lower electronic state, with the spin free and the atoms held. The structures, the band edges, any change in a larger supercell and any hydrogen-like estimate are taken from the first calculation, so those aren't checked. For a localised carrier only the closed shell at its structure was repeated, since its energy is taken from that.", "levels_above_valence_band": {"(+1/0)": {"VASP_eV": 1.25, "dft_eV": 1.24, "difference_as_percent_of_the_gap": -0.3}}, "formation_energy_from_the_elements_in_mid_gap": {"VASP_eV": 3.41, "dft_eV": 3.54, "difference_as_percent": 3.7}, "search_by_charge": {"0": "It found no state more than 0.05 eV lower."}}}, "HSE06": {"method": {"name": "HSE06 supercell at one k-point, with the atoms relaxed from where r²SCAN left them after a search in PBEsol, and corrected for its size, with r²SCAN's changes of energy in a larger supercell of 128 atoms", "program": "Our DFT code, after the semilocal runs in VASP 6.6.1, with our own scripts for the search, the relaxations and the size correction", "known_error": "As it's run here, against 18 measured levels of s and p elements on a site (13 in Si or Ge), this method was 0.08 eV off on average, or 9% of the gap (36% at worst), and mostly too high, where guessing mid-gap is 32% off. That passed our mark. The tests of the method as it's run here weren't blind: the calculation, and our rules for which values count, were refined after results on those cases had been seen, though nothing was fitted to them. It usually binds a localised hole less deeply than the study in r²SCAN does."}, "values": {"host_band_gap_eV": 5.35, "stable_charges": [2, 1, 0], "transition_levels": [{"charges": "+2/+1", "above_valence_band_eV": 0.18, "below_conduction_band_eV": 5.17}, {"charges": "+1/0", "above_valence_band_eV": 0.95, "below_conduction_band_eV": 4.39}], "capture_of_a_carrier": {"charge_before": 1, "captures": "electron", "zero_phonon_line_eV": 4.39, "relaxation_energy_eV": 0.79, "mean_phonon_energy_meV": 71, "huang_rhys_factor": 11.2, "classical_barrier_to_nonradiative_capture_eV": 4.07, "emission_peak_if_radiative_eV": 3.6, "emission_width_at_300_K_eV": 0.6}}}, "DD-RSH-CAM": {"method": {"name": "DD-RSH-CAM supercell at one k-point, with the atoms relaxed from where r²SCAN left them after a search in PBEsol, and corrected for its size, with r²SCAN's changes of energy in a larger supercell of 128 atoms", "program": "Our DFT code, after the semilocal runs in VASP 6.6.1, with our own scripts for the search, the relaxations and the size correction", "known_error": "As it's run here, against 16 measured levels of s and p elements on a site (13 in Si or Ge), this method was 0.10 eV off on average, or 10% of the gap (42% at worst), and mostly too high, where guessing mid-gap is 31% off. That passed our mark. It gave no value for 2 more. The tests of the method as it's run here weren't blind: the calculation, and our rules for which values count, were refined after results on those cases had been seen, though nothing was fitted to them. Localised holes have come out over 1 eV too deep, which for Li in MgO is over 150% of the measured depth."}, "values": {"host_band_gap_eV": 6.0, "stable_charges": [2, 1, 0], "transition_levels": [{"charges": "+2/+1", "above_valence_band_eV": 0.74, "below_conduction_band_eV": 5.26}, {"charges": "+1/0", "above_valence_band_eV": 1.52, "below_conduction_band_eV": 4.48}], "capture_of_a_carrier": {"charge_before": 1, "captures": "electron", "zero_phonon_line_eV": 4.48, "relaxation_energy_eV": 0.83, "mean_phonon_energy_meV": 71, "huang_rhys_factor": 11.6, "classical_barrier_to_nonradiative_capture_eV": 4.04, "emission_peak_if_radiative_eV": 3.66, "emission_width_at_300_K_eV": 0.61}}}}, "agreement": "The functionals r²SCAN, HSE06 and DD-RSH-CAM agree that this defect can turn positive (a donor level), but not on its charges: in r²SCAN it is stable at a charge of +1 and 0; in HSE06 and DD-RSH-CAM at +2, +1 and 0. A level counts here however deep it is, and needn't dope the crystal. Of the levels that can be compared, (+2/+1) differs most: HSE06 and DD-RSH-CAM put it 3% and 12% of the way up their gaps, and differ by 9% of the gap. These results aren't independent: the hybrids start from r²SCAN's structures and spins, or from each other's, and try no other charge, and r²SCAN takes HSE06's band edges.", "formation_energy_from_the_elements_in_mid_gap": {"about": "The guest comes from its element at 0 K, and any atom that it replaces returns to its own, so no compound limits their chemical potentials. The Fermi level is in the middle of HSE06's gap, and each method has its own lowest charge there. The elements have r²SCAN's structures and magnetic orders in each method, but for weak moments and moves worth under 0.05 eV, and any change that r²SCAN found in a larger supercell is added in each. Unless it's noted otherwise, the r²SCAN and rev-vdW-DF2 values are VASP's, shifted by our DFT code's difference from it on single points in r²SCAN. The HSE06 value comes from the same code and supercells as its levels, with no dispersion forces. The rev-vdW-DF2 value comes from single points in VASP on r²SCAN's structures and spins, at each charge within 0.5 eV of the lowest in r²SCAN. HSE06's and rev-vdW-DF2's formation energies haven't been checked against measurements. HSE06's value rests on elemental La and Sc, and a hybrid is poorly suited to a metal with partly filled d bands.", "r²SCAN": {"program": "VASP, shifted towards our DFT code", "charge": 0, "energy_eV": 3.54}, "HSE06": {"program": "our DFT code", "charge": 0, "energy_eV": 3.54, "by_charge_with_fermi_level_at_valence_band_top_eV": {"+2": 2.4, "+1": 2.58, "0": 3.54}}, "rev-vdW-DF2": {"program": "VASP, shifted towards our DFT code", "charge": 0, "energy_eV": 3.48}, "agreement": {"on_the_sign": "they agree", "spread_eV": 0.06, "spread_as_percent_of_the_mean_size": 2}}, "explaining_quantities": {"about": "These are for the first supercell, and the charges that came out stable, except those whose energy is only an estimate. Each functional relaxes from the last one's structure, and stops once it's predicted to gain under 8 meV more (16 in r²SCAN, after its first step), so distances may be a few hundredths of an Å off its own minimum, or still the last one's. One k-point can split bonds that should be equal, by as much as 6% for a soft centre in a narrow gap, and so a splitting of that size doesn't show a real distortion. A guest's move off its site may be false too. Orbitals are Kohn–Sham ones at the supercell's one k-point, which misses the band edges, and count from that functional's own valence-band top with no correction for the cell's charge, so they aren't transition levels. The nearest atoms needn't all be bonded.", "host_band_edges_on_r²SCAN's_structure_with_the_mean_potentials_aligned": {"r²SCAN": {"valence_band_top_eV": 0.0, "conduction_band_bottom_eV": 4.67}, "HSE06": {"valence_band_top_eV": -0.62, "conduction_band_bottom_eV": 4.72}}, "host_static_permittivity_in_r²SCAN_principal_values": [8.4, 8.5, 10.1], "r²SCAN": {"moments_and_shares": "within VASP's atomic spheres", "nearest_atoms_of_the_replaced_atom_Å": {"N": [2.03, 2.03, 2.04, 2.07]}, "by_charge": {"+1": {"nearest_atoms_Å": {"N": [2.23, 2.23, 2.24, 2.3]}, "guest_off_its_site_Å": 0.19, "largest_move_of_a_host_atom_Å": 0.39, "percent_of_the_trapped_carrier_on_the_guest": 20}, "0": {"no_atom_moved_in_this_functional": true, "nearest_atoms_Å": {"N": [2.25, 2.25, 2.25, 2.33]}, "guest_off_its_site_Å": 0.08, "largest_move_of_a_host_atom_Å": 0.32, "the_cell's_moment_μB": 0, "highest_filled_orbital": {"eV": 0.57, "percent_on_the_guest": 17}, "lowest_empty_orbital": {"eV": 5.12, "percent_on_the_guest": 35}}}}, "HSE06": {"moments_and_shares": "Hirshfeld's and Voronoi's, in our DFT code", "nearest_atoms_of_the_replaced_atom_Å": {"N": [2.02, 2.02, 2.03, 2.07]}, "by_charge": {"+2": {"nearest_atoms_Å": {"N": [2.2, 2.2, 2.26, 2.34]}, "guest_off_its_site_Å": 0.17, "largest_move_of_a_host_atom_Å": 0.37, "the_cell's_moment_μB": 2, "moment_on_the_guest_μB": 0.19, "highest_filled_orbital": {"eV": 0.04, "percent_on_the_guest": 8}, "lowest_empty_orbital": {"eV": 1.41, "percent_on_the_guest": 8}}, "+1": {"nearest_atoms_Å": {"N": [2.22, 2.22, 2.27, 2.3]}, "guest_off_its_site_Å": 0.18, "largest_move_of_a_host_atom_Å": 0.41, "the_cell's_moment_μB": 1, "moment_on_the_guest_μB": 0.11, "highest_filled_orbital": {"eV": 0.27, "percent_on_the_guest": 6}, "lowest_empty_orbital": {"eV": 1.96, "percent_on_the_guest": 11}}, "0": {"no_atom_moved_in_this_functional": true, "nearest_atoms_Å": {"N": [2.24, 2.24, 2.25, 2.32]}, "guest_off_its_site_Å": 0.08, "largest_move_of_a_host_atom_Å": 0.32, "the_cell's_moment_μB": 0, "highest_filled_orbital": {"eV": 0.5, "percent_on_the_guest": 10}, "lowest_empty_orbital": {"eV": 5.94, "percent_on_the_guest": 10}}}}, "DD-RSH-CAM": {"moments_and_shares": "Hirshfeld's and Voronoi's, in our DFT code", "nearest_atoms_of_the_replaced_atom_Å": {"N": [2.02, 2.02, 2.03, 2.07]}, "by_charge": {"+2": {"nearest_atoms_Å": {"N": [2.2, 2.21, 2.27, 2.34]}, "guest_off_its_site_Å": 0.16, "largest_move_of_a_host_atom_Å": 0.37, "the_cell's_moment_μB": 2, "moment_on_the_guest_μB": 0.2, "highest_filled_orbital": {"eV": -0.01, "percent_on_the_guest": 8}, "lowest_empty_orbital": {"eV": 2.62, "percent_on_the_guest": 9}}, "+1": {"nearest_atoms_Å": {"N": [2.22, 2.22, 2.27, 2.3]}, "guest_off_its_site_Å": 0.17, "largest_move_of_a_host_atom_Å": 0.4, "the_cell's_moment_μB": 1, "moment_on_the_guest_μB": 0.11, "highest_filled_orbital": {"eV": 0.24, "percent_on_the_guest": 6}, "lowest_empty_orbital": {"eV": 3.11, "percent_on_the_guest": 12}}, "0": {"no_atom_moved_in_this_functional": true, "nearest_atoms_Å": {"N": [2.24, 2.24, 2.25, 2.32]}, "guest_off_its_site_Å": 0.08, "largest_move_of_a_host_atom_Å": 0.32, "the_cell's_moment_μB": 0, "highest_filled_orbital": {"eV": 0.46, "percent_on_the_guest": 9}, "lowest_empty_orbital": {"eV": 6.78, "percent_on_the_guest": 6}}}}}, "structure": {"host": {"relaxed_in": "r²SCAN", "relaxed_by": "our DFT code", "cell": {"a": 10.037, "b": 6.322, "c": 7.426, "beta": 132.42}, "sites": [["Sc", "2a", 0, 0, 0], ["Al", "2a", 0.0914, 0, 0.6677], ["Al", "2a", 0.5068, 0, 0.0055], ["Al", "2a", 0.5827, 0, 0.6645], ["Al", "4b", 0.2545, 0.253, 0.5017], ["Al", "4b", 0.3413, 0.2476, 0.1728], ["N", "2a", 0.2063, 0, 1.0004], ["N", "2a", 0.2828, 0, 0.6684], ["N", "2a", 0.7005, 0, 0.0034], ["N", "2a", 0.7621, 0, 0.6476], ["N", "4b", 0.0329, 0.2643, 0.1804], ["N", "4b", 0.4455, 0.2523, 0.5034]], "starting_structure": "an ordered model of a disordered alloy, made by putting other elements into a structure from the Materials Project or the Crystallography Open Database and relaxing it with the learned potential PET-OMat"}, "defect_in_r²SCAN": {"supercell_vectors_Å": [[-5.012, 6.322, 5.48], [5.012, 6.322, -5.48], [-5.026, 6.322, -5.484]], "the_16_nearest_atoms_from_the_guest_by_charge_Å": {"+1": [["N", -0.61, 1.75, 1.24], ["N", -0.61, -1.75, 1.24], ["N", -0.76, 0.0, -2.11], ["N", 2.3, 0.0, 0.2], ["N", -2.98, 0.0, 0.19], ["Al", 0.05, 1.64, -2.64], ["Al", 0.05, -1.64, -2.64], ["Al", 2.68, 0.0, -1.65], ["Al", -2.67, 0.0, -1.71], ["Al", -2.48, -1.62, 1.16], ["Al", -2.49, 1.62, 1.16], ["Al", 0.04, 3.19, 0.24], ["Al", 0.04, -3.19, 0.24], ["Al", 2.63, 1.58, 1.16], ["Al", 2.63, -1.58, 1.16], ["Al", 0.04, 1.62, 2.96]], "0": [["N", -0.73, 1.82, 1.1], ["N", -0.73, -1.82, 1.1], ["N", -0.79, 0.0, -2.11], ["N", 2.33, 0.0, 0.03], ["N", -3.07, 0.0, 0.04], ["Al", -0.05, -1.57, -2.77], ["Al", -0.05, 1.57, -2.77], ["Al", 2.61, 0.0, -1.83], ["Al", 2.59, 1.59, 0.99], ["Al", 2.59, -1.59, 0.99], ["Al", -0.05, -3.2, 0.08], ["Al", -0.05, 3.2, 0.08], ["Al", -2.57, -1.62, 1.0], ["Al", -2.57, 1.62, 1.0], ["Al", -2.64, 0.0, -1.86], ["Al", -0.04, 1.64, 2.8]]}}}, "notes": {"on all the methods": ["Charges from +2 to −4 were calculated, in a supercell of 64 atoms whose images lie 9.8 Å apart. There, at one mean-value k-point, away from Γ, VASP relaxed 79 defect structures with PBEsol, and then, with r²SCAN, the best at each charge that the defect held. A relaxation stops, often at its first step in the second functional, once it is predicted to gain under 4 meV more in the first or 8 meV in the second (16 after its first step), and that gain is counted. One that runs out of steps may have up to 50 meV left. The size correction (after Kumagai and Oba) uses a static permittivity of 8.4 to 10.1 by axis. Of the structures in PBEsol, 44 began from random distortions, at charges of +2, +1, 0, −1 and −2. Where PBEsol left other forms near the best there, the lowest few were relaxed in r²SCAN too. That stage found no clearly lower state that is counted.", "An electron that might trap itself beside it wasn't sought.", "Only the nearest neighbours are listed, so longer bonds may be left out.", "Every value leaves out spin–orbit coupling, which in r²SCAN hardly changes the host's gap.", "The host was relaxed with its symmetry kept. On a coarser k-mesh that both codes took, VASP's gap with the supercell's PAW files differs from our DFT code's in HSE06 by −0.011 eV (−0.2%), and in DD-RSH-CAM by −0.051 eV (−0.8%). The conduction-band bottom is set by our DFT code's gap, so depths below it from VASP's cells would change by as much against VASP's own.", "DD-RSH-CAM's share of exact exchange comes from the electronic permittivity in r²SCAN, and wasn't made self-consistent. Fitted to the screening in the random-phase approximation on r²SCAN's bands, its inverse range is 1.42 Å⁻¹.", "The search can still miss a lower structure. In 91 settled defects of a random sample, twelve further random starting structures at each charge that they held lowered the least energy at some Fermi level by over 0.1 eV in 11, in r²SCAN's first supercell. The median of those falls was 0.4 eV (17% of the gap), and the largest 1.9 eV. Counting unstable charges too, 27 of 424 states fell by over 0.1 eV. This record's values include no such further random structures.", "To scale any error here, 0.1 eV is 1.9% of this crystal's gap in HSE06. The tests and other runs of ours that the methods' notes cite mostly used earlier builds of the programs."], "on r²SCAN": ["Aligned by the mean electrostatic potential, HSE06's valence-band top lies 0.62 eV below r²SCAN's, and its conduction-band bottom 0.05 eV above r²SCAN's, whose gap is 4.67 eV with the supercell's settings. Unless it is said below, a deep level stays put while those edges move, so its depth changes by that edge's shift.", "With r²SCAN, VASP also relaxed the states that are stable or nearly so in a larger supercell, of 128 atoms whose images lie 11.9 Å apart, and corrected them likewise. That changed their energies by +0.05 eV at +2, +0.03 eV at +1, +0.02 eV at +1 with the hole trapped, +0.03 eV at 0 and +0.15 eV at −1. The results include those changes, while the structures and the relaxation that follows a capture are the first cell's. Any other charge takes the change of the nearest one that was repeated without a trapped carrier. Counting from the valence-band top, the first cell alone gave (+1/0) at 1.23 eV.", "At the level (+1/0) the hole is localised on and around one N (one with 3 Al and 1 La neighbours). Its energy is taken from the orbital that it empties, in the distorted cell with that orbital filled, since r²SCAN would spread it out, and moves with the valence-band top from r²SCAN to HSE06. No negative state was found to be stable in the gap (though the crossing (0/−1) lies only 0.17 eV inside the conduction band).", "At a charge of 0, it has 4 N at 2.25 to 2.33 Å, where Sc had 4 N at 2.02 to 2.07 Å. At a charge of +1 the defect has the localised hole. 50% of its orbital is on one N, with 20% on one La nearby. The N's 3 bonds to Al, of 1.86 Å, lengthen by between 0.06 and 0.09 Å, and its bond to La, of 2.25 Å, shortens by 0.01 Å.", "These energies put the crystal 84 meV per atom above its competing phases of other formulas, so it is taken as level with them, which narrows the chemical potentials' range or fixes them.", "At a charge of +1 the defect can capture an electron from the conduction-band bottom, which frees 4.10 eV. The atoms then move, by 2.3 amu^½ Å in mass-weighted distance, and give 0.65 eV to phonons, so the emission peaks at 3.44 eV. Of that relaxation, 0.21 eV is the correction for the cell's size, mostly for the ions' polarisation beyond it. The motion and its forces are only those within the cell. By the forces that set off that motion, the phonons' mean energy is 68 meV, and so the Huang–Rhys factor is 9.6. That makes the band 0.50 eV wide at half its height in the cold, and 0.53 eV at 300 K. The two states' parabolas cross 4.5 eV up, which is the classical barrier to capture without light. Any error in HSE06's gap passes into these energies. Stiff modes rule the phonons' mean energy, so the Huang–Rhys factor is a lower bound. In our tests of an earlier version of this method in GaN, emission peaks were 0.15 to 0.9 eV too low, or 4 to 26% of its gap.", "Where La has a partly filled d or f shell, its levels are less sure, since r²SCAN misplaces such a shell.", "By this method a hole also traps itself in the perfect crystal, by 0.40 eV, so no more than the rest of its depth binds it to the defect.", "These numbers aren't settled, and are only for information. With the Fermi level at the valence-band top, the formation energy came out at 1.27 eV at a charge of +2.", "With the Fermi level at the valence-band top, the formation energy is 19.39 eV at a charge of −3 and 25.75 eV at −4. By these runs those charges are never stable, and in a larger cell the defect may not keep them.", "N₂ is taken as no richer than at 1000 K and 1 bar, and all else is at 0 K. No growth is in equilibrium with so unstable a crystal. ", "HSE06 often makes so wide a gap too narrow, by a few tenths of an eV or, in the widest, by over 2 eV, so levels may lie further from one edge or both than is given, and one just inside the true gap may be missed. The edges' error also passes into the formation energies of charged states, and of those with a shallow or localised carrier.", "The chemical potentials rest on energies at 0 K in r²SCAN, by our DFT code, of the elements, the host and any competing phases, each relaxed within its symmetry and searched for lower magnetic states in small cells. Those phases were picked from lists of known and predicted crystals by earlier calculations and learned potentials' estimates, so one may have been missed. Unmeasured cells that seem to be only the host with a little of the guest weren't counted.", "The formation energy depends only on the difference between the two chemical potentials, and other pairs may give the same.", "The potentials depend on a compound of which our lists have no measured structure. If it isn't really so stable, the defect would usually cost less."], "on HSE06": ["Our DFT code then relaxed the perfect cell and nine of the defect's structures in HSE06, on the same lattice. The perfect cell's atoms moved by up to 0.01 Å, which gained 0.01 eV, and the defect's structures were given the same moves beforehand. The valence-band top and the gap of 5.35 eV are HSE06's by our DFT code for the crystal's own cell, whose atoms were relaxed likewise, but on a k-mesh and with its symmetry kept. That hardly changed the gap.", "At each structure's end our DFT code searched for a lower electronic state, with the net spin free. The atoms were held in that search, so it can miss a state that is lower only once they have moved. For the states that count it found none more than 0.03 eV lower.", "With r²SCAN, VASP also relaxed the states that are stable or nearly so in a larger supercell, of 128 atoms whose images lie 11.9 Å apart, and corrected them likewise. That changed their energies by +0.05 eV at +2, +0.02 eV at +1, +0.03 eV at 0 and +0.15 eV at −1. HSE06 wasn't run in that cell, and its energies at those charges are given the same changes. Any other charge takes the change of the nearest one that was repeated without a trapped carrier. Where its own hole is spread and not trapped, that state takes the change of the one without it.", "As the Fermi level rises through the gap, the defect's charge goes from +2 to +1, then 0. (+2/+1) lies 0.18 eV above the valence-band top and 5.17 eV below the conduction-band bottom. (+1/0) lies 0.95 eV above the valence-band top and 4.39 eV below the conduction-band bottom. No negative state was found to be stable in the gap (though the crossing (0/−1) lies only 0.15 eV inside the conduction band).", "Counting from the valence-band top, the study from r²SCAN's energies, in the same gap, has (+1/0) at 1.25 eV. That study's energy at a charge of +1 isn't plain r²SCAN's, whose self-interaction tends to spread a carrier. The trapped hole's energy is taken from its orbital, as calculated in the same structure without that carrier.", "At a charge of 0, it has 4 N at 2.24 to 2.32 Å, where Sc had 4 N at 2.02 to 2.06 Å. At a charge of +1, with one unpaired electron and 59% of the atoms' spin on one N, it has 4 N at 2.22 to 2.30 Å, where Sc had 4 N at 2.02 to 2.06 Å. At a charge of +2, with two unpaired electrons and 59% of the atoms' spin on two N, it has 4 N at 2.20 to 2.34 Å, where Sc had 4 N at 2.02 to 2.06 Å.", "The defect's own relaxation in HSE06 gained 0.08 eV at +2, 0.04 eV at +1, 0.00 eV at 0, 0.01 eV at −1, 0.01 eV at −2, 0.01 eV at −3 and 0.02 eV at −4. With self-interaction taken out, the study in r²SCAN traps a hole 1.25 eV from the valence-band top, at a charge of +1. Methods can differ by half an eV or more on such a carrier, even on one structure.", "At a charge of +1 the defect can capture an electron from the conduction-band bottom, which frees 4.39 eV. The atoms then move, by 2.3 amu^½ Å in mass-weighted distance, and give 0.79 eV to phonons, so the emission peaks at 3.60 eV. Of that relaxation, 0.21 eV is the correction for the cell's size, mostly for the ions' polarisation beyond it. The motion and its forces are only those within the cell. By the forces that set off that motion, the phonons' mean energy is 71 meV, and so the Huang–Rhys factor is 11. That makes the band 0.56 eV wide at half its height in the cold, and 0.60 eV at 300 K. The two states' parabolas cross 4.1 eV up, which is the classical barrier to capture without light. Any error in HSE06's gap passes into these energies. Stiff modes rule the phonons' mean energy, so the Huang–Rhys factor is a lower bound. This hybrid's light, as it's calculated here, wasn't checked against measurement.", "Where La has a partly filled d or f shell, its levels are less sure, since its starting structures and spins come from semilocal functionals, and a hybrid too can misplace such a shell. That near the valence-band top, and at so high a charge, (+2/+1) may not lie in the gap at all, given the error of the correction for the cell's size.", "In the study in r²SCAN, the last hole at a charge of +2 is bound hardly more deeply, if at all, than one that traps itself in the perfect crystal, which gains 0.40 eV with its self-interaction avoided. So it may belong or pass to the host, and that charge may not be stable. HSE06 often makes so wide a gap too narrow, by a few tenths of an eV or, in the widest, by over 2 eV, so levels may lie further from one edge or both than is given, and one just inside the true gap may be missed.", "The search can miss holes that are trapped on separate anions, and the hybrid was given a further start for them only where its notes say so, on one choice of atoms. So a state with several holes may lie lower than any here, by some tenths of an eV or more, which would move or add levels on the valence band's side."], "on DD-RSH-CAM": ["Our DFT code then relaxed the perfect cell and nine of the defect's structures in DD-RSH-CAM, on the same lattice. The perfect cell's atoms moved by up to 0.01 Å, which gained 0.01 eV, and the defect's structures were given the same moves beforehand. The valence-band top and the gap of 6.00 eV are DD-RSH-CAM's by our DFT code for the crystal's own cell, whose atoms were relaxed likewise, but on a k-mesh and with its symmetry kept. That hardly changed the gap. DD-RSH-CAM's share of exact exchange falls from 100% at short range to 22% at long range, which is the inverse of the crystal's electronic permittivity, and is half way between at 0.3 Å.", "At each structure's end our DFT code searched for a lower electronic state, with the net spin free. The atoms were held in that search, so it can miss a state that is lower only once they have moved. For the states that count it found none more than 0.03 eV lower.", "With r²SCAN, VASP also relaxed the states that are stable or nearly so in a larger supercell, of 128 atoms whose images lie 11.9 Å apart, and corrected them likewise. That changed their energies by +0.05 eV at +2, +0.02 eV at +1, +0.03 eV at 0 and +0.15 eV at −1. DD-RSH-CAM wasn't run in that cell, and its energies at those charges are given the same changes. Any other charge takes the change of the nearest one that was repeated without a trapped carrier. Where its own hole is spread and not trapped, that state takes the change of the one without it.", "As the Fermi level rises through the gap, the defect's charge goes from +2 to +1, then 0. (+2/+1) lies 0.74 eV above the valence-band top and 5.26 eV below the conduction-band bottom. (+1/0) lies 1.52 eV above the valence-band top and 4.48 eV below the conduction-band bottom. No negative state was found to be stable in the gap (though the crossing (0/−1) lies only 0.06 eV inside the conduction band).", "Counting from the valence-band top, the study from r²SCAN's energies, in HSE06's gap of 5.3 eV, has (+1/0) at 1.25 eV. That puts (+1/0) 4.10 eV below HSE06's conduction-band bottom. That study's energy at a charge of +1 isn't plain r²SCAN's, whose self-interaction tends to spread a carrier. The trapped hole's energy is taken from its orbital, as calculated in the same structure without that carrier.", "At a charge of 0, it has 4 N at 2.24 to 2.32 Å, where Sc had 4 N at 2.02 to 2.06 Å. At a charge of +1, with one unpaired electron and 64% of the atoms' spin on one N, it has 4 N at 2.22 to 2.30 Å, where Sc had 4 N at 2.02 to 2.06 Å. At a charge of +2, with two unpaired electrons and 65% of the atoms' spin on two N, it has 4 N at 2.20 to 2.34 Å, where Sc had 4 N at 2.02 to 2.06 Å.", "The defect's own relaxation in DD-RSH-CAM gained 0.13 eV at +2, 0.06 eV at +1, 0.00 eV at 0, 0.01 eV at −1, 0.02 eV at −2, 0.02 eV at −3 and 0.04 eV at −4. With self-interaction taken out, the study in r²SCAN traps a hole 1.25 eV from the valence-band top, at a charge of +1. Methods can differ by half an eV or more on such a carrier, even on one structure.", "At a charge of +1 the defect can capture an electron from the conduction-band bottom, which frees 4.48 eV. The atoms then move, by 2.2 amu^½ Å in mass-weighted distance, and give 0.83 eV to phonons, so the emission peaks at 3.66 eV. Of that relaxation, 0.22 eV is the correction for the cell's size, mostly for the ions' polarisation beyond it. The motion and its forces are only those within the cell. By the forces that set off that motion, the phonons' mean energy is 71 meV, and so the Huang–Rhys factor is 12. That makes the band 0.57 eV wide at half its height in the cold, and 0.61 eV at 300 K. The two states' parabolas cross 4.0 eV up, which is the classical barrier to capture without light. Any error in DD-RSH-CAM's gap passes into these energies. Stiff modes rule the phonons' mean energy, so the Huang–Rhys factor is a lower bound. This hybrid's light, as it's calculated here, wasn't checked against measurement.", "Where La has a partly filled d or f shell, its levels are less sure, since its starting structures and spins come from semilocal functionals, and a hybrid too can misplace such a shell.", "In the study in r²SCAN, the last hole at a charge of +2 is bound hardly more deeply, if at all, than one that traps itself in the perfect crystal, which gains 0.40 eV with its self-interaction avoided. So it may belong or pass to the host, and that charge may not be stable.", "The search can miss holes that are trapped on separate anions, and the hybrid was given a further start for them only where its notes say so, on one choice of atoms. So a state with several holes may lie lower than any here, by some tenths of an eV or more, which would move or add levels on the valence band's side."]}, "run_times": ["HSE06 single point, with a search for lower states, in our DFT code, 2 runs (64 atoms): 84 to 113 s each on 8 vCPUs (AMD EPYC, Intel Xeon).", "HSE06 relaxation, with a search for lower states, in our DFT code, 10 runs (64 atoms): 65 to 715 s each on 8 vCPUs (AMD EPYC, Intel Xeon).", "HSE06 band edges of the host in our DFT code (16 atoms): 15 s on 16 vCPUs (AMD EPYC).", "HSE06 relaxation of the host's own cell in our DFT code (16 atoms): 73 s on 8 vCPUs (Intel Xeon).", "HSE06 band edges of the host in our DFT code (16 atoms): 43 s on 8 vCPUs (AMD EPYC).", "DD-RSH-CAM single point, with a search for lower states, in our DFT code, 2 runs (64 atoms): 122 to 198 s each on 8 vCPUs (AMD EPYC, Intel Xeon).", "DD-RSH-CAM relaxation, with a search for lower states, in our DFT code, 10 runs (64 atoms): 95 to 2,502 s each on 8 vCPUs (AMD EPYC, Intel Xeon).", "DD-RSH-CAM band edges of the host in our DFT code (16 atoms): 23 s on 16 vCPUs (AMD EPYC).", "DD-RSH-CAM relaxation of the host's own cell in our DFT code (16 atoms): 127 s on 8 vCPUs (Intel Xeon).", "DD-RSH-CAM band edges of the host in our DFT code (16 atoms): 192 s on 8 vCPUs (Intel Xeon).", "HSE06 single point of a reference in our DFT code, 2 runs (2 to 4 atoms): 32 to 67 s each on 8 vCPUs (AMD EPYC).", "r²SCAN single point, with a search for lower states, in our DFT code, 3 runs (64 atoms): 20 to 44 s each on 8 vCPUs (AMD EPYC, Intel Xeon).", "r²SCAN single point of a reference in our DFT code, 2 runs (2 to 4 atoms): 8 to 13 s each on 8 vCPUs (AMD EPYC, Intel Xeon)."]}